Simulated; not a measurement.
{"formula": "Ac4Ir2Se", "space_group": "R-3m", "property": "optical response and colour of a metal", "method": {"name": "r²SCAN+rVV10", "program": "dft", "known_error": "In our tests on 21 metals, its reflectance near 633 nm missed the measured one by 4 percentage points in the median, but by 19 to 28 in copper, TiN and AuAl₂, and in an earlier test by 38 in VN."}, "notes": ["The spectrum is that of independent particles, without local fields or spin–orbit coupling. The free electrons' damping isn't calculated, but taken as 0.1 eV. The transitions between bands are smeared by 0.1 eV, and their lifetimes, which would smooth peaks and dips, are left out.", "A reflectance is a flat surface's at normal incidence, and the colour is that of its mirror reflection in daylight. They and ε are means over polarisations. The film is free-standing and has that mean ε, and the sunlight is AM1.5G. The sphere is far smaller than the wavelength, and a value for a range is a mean over photon energy. The dip is the lowest clear local minimum from 390 to 750 nm, and its place is only rough.", "Local fields would change ε most for light polarised perpendicular to its layers."], "caution": "Some of these results are doubtful; see the notes after them.", "values": {"unscreened_plasma_energy_of_free_electrons_eV": null, "polarisation_of_plasmon_and_onset": "none, as they are those of the mean ε", "lowest_plasmon_eV": null, "interband_onset_eV": null, "reflectance_percent": {"450 nm": 38, "550 nm": 30, "633 nm": 48, "650 nm": 50}, "permittivity_at_633_nm": {"ε1": -2.0, "ε2": 11}, "dip_in_reflectance": {"wavelength_nm": 540, "reflectance_percent": 29}, "interband_ε2": {"0.5 eV": 81, "0.75 eV": 39, "1 eV": 25, "1.25 eV": 22, "1.5 eV": 22, "2 eV": 10, "3 eV": 11, "5 eV": 5.1}, "plasmonic_quality_−ε1/ε2_at_633_nm": 0.18, "colour_CIELAB": {"L*": 66, "a*": 12, "b*": -2, "C*": 12}, "sunlight_absorbed_by_an_opaque_piece_percent": 51, "daylight_through_a_10_nm_film_percent": 46, "width_of_hyperbolic_range_eV": 0.0, "absorption_of_a_small_sphere_in_water_um2_per_um3": {"400 to 700 nm": 17, "700 to 1350 nm": 6.3}, "mean_interband_ε2_from_800_to_2500_nm": 33}, "structure": {"cell": {"a": 4.355, "c": 42.705}, "sites": [["Ac", "6c", 0, 0, 0.1242], ["Ac", "6c", 0, 0, 0.2845], ["Ir", "6c", 0, 0, 0.4225], ["Se", "3a", 0, 0, 0]], "relaxed_in": "r²SCAN+rVV10", "starting_structure": "a calculated one from the Alexandria database"}, "ground_state": {"method": "r²SCAN+rVV10", "program": "dft", "energy_above_hull_meV_per_atom": 0, "magnetic_order": "none"}, "notes_on_the_results": {"notes": ["In this method it is a semimetal, whose few free carriers depend on how the Fermi level is smeared. Their plasma energy comes out about 0.8 eV (0.9 across c and 0.5 along c), which is too rough to count as a value, and the plasmon gets none either.", "Up to 8 eV, the mean ε₂ of the transitions between bands has local peaks of 80 at 0.5 eV, 13 at 3.6 eV and 7.4 at 7.0 eV. It is already over 1 at 0.3 eV, the lowest energy that is looked at, so no onset is given.", "At 633 nm, by axis, ε is −3.5 + 12i across c and 0.93 + 9.5i along c. Depending on the polarisation, it reflects 52% across c and 39% along c, a contrast of 13 points.", "Between 0.5 and 5 eV, a small sphere of it in water absorbs with its most prominent peak at 2.13 eV, where its cross-section for each volume is 23 μm² per μm³ and ε is −0.67 + 7.7i for the polarisation that absorbs most. By 5 eV that cross-section has risen further, to 75. The sphere's plasmon needs ε₁ near −3.5 and a small ε₂.", "From 0.57 eV to 0.94 eV, ε₁ is negative for one polarisation and positive for another, and that is the widest of several such stretches. But to count as hyperbolic it has to be larger in size than ε₂ in both, and no such range is 0.05 eV wide. Within that stretch it comes nearest at 0.80 eV, where ε is −14 + 31i across c and 23 + 38i along c.", "The remaining notes are on the crystal's structure and ground state.", "The ground state's bands, in r²SCAN+rVV10, touch or overlap only slightly, and that functional can close a real gap."]}, "run_times": {"this_property": ["r²SCAN+rVV10 single point with independent-particle optics (7 atoms, 256 k-points, 121 empty bands, k·p interpolation between the k-points): 55 min on 4 vCPUs (Intel Xeon)."]}}